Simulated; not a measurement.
{"formula": "Zr3N4", "space_group": "Pnma", "property": "point defect", "of": {"defect": "O on N's site", "site": ["N", "4c", 0.006, 0.25, 0.7745]}, "method": {"name": "DD-RSH-CAM supercell at one k-point, with the atoms held where r²SCAN left them after a search in PBEsol, and corrected for its size", "program": "VASP 6.6.1, with our DFT code for the band gap and the permittivities, and pydefect 0.10.1 for the correction", "known_error": "Seventeen donors' levels were 0.19 eV from measured ones on average, but the six deeper than 0.1 eV were 0.4 off and the worst 1.7."}, "notes": ["Only the nearest neighbours are listed, so longer bonds may be left out.", "A shallow level's depth isn't the hybrid's own, since the model takes its mass and permittivity from the study in r²SCAN.", "The remaining notes are on the crystal's structure and ground state.", "The gap in r²SCAN is typically 20 to 30% too narrow, by our tests."], "caution": "Some of these results are doubtful; see the notes after them.", "values": {"host_band_gap_eV": 1.97, "stable_charges": [1, 0], "further_charges_may_be_stable": true, "transition_levels": [{"charges": "+1/0", "above_valence_band_eV": 1.97, "below_conduction_band_eV": 0.0, "kind": "shallow donor"}]}, "structure": {"cell": {"a": 9.797, "b": 3.282, "c": 10.817}, "sites": [["Zr", "4c", 0.0691, 0.25, 0.1249], ["Zr", "4c", 0.1069, 0.25, 0.5935], ["Zr", "4c", 0.2308, 0.25, 0.8529], ["N", "4c", 0.006, 0.25, 0.7745], ["N", "4c", 0.2624, 0.25, 0.2151], ["N", "4c", 0.3567, 0.25, 0.4819], ["N", "4c", 0.397, 0.25, 0.9723]], "relaxed_in": "r²SCAN", "starting_structure": "a calculated one from the Materials Project"}, "ground_state": {"method": "r²SCAN", "program": "our DFT code", "energy_above_hull_meV_per_atom": 0, "magnetic_order": "none"}, "notes_on_the_results": {"notes": ["Charges from +1 to −1 were calculated, in a supercell of 84 atoms whose images lie 9.8 Å apart. There, at one mean-value k-point, away from Γ, VASP relaxed ten defect structures with PBEsol, and then, with r²SCAN, the best at each charge that the defect held. A relaxation stops, often at its first step in the second functional, once it is predicted to gain under 4 meV more in the first or 8 meV in the second, and that gain is counted. One that runs out of steps may have up to 50 meV left. The size correction (after Kumagai and Oba) uses a static permittivity of 46 to 70 by axis. Of three sites it is on the one that is lowest at a charge of +1, by 0.17 and 0.54 eV in PBEsol. Its other charges were started only there, and on another site its levels may differ. Of the four sites that N has, only three were calculated.", "VASP then ran DD-RSH-CAM on two of the defect's structures and on the perfect cell, with the atoms held. Those are the states that were stable in r²SCAN or might become so, and the hybrid hasn't tested any other charge. The valence-band top is the perfect cell's highest level, moved by r²SCAN's step from its k-point to the true top, and the gap of 2.0 eV is DD-RSH-CAM's by our DFT code. DD-RSH-CAM's share of exact exchange falls from 100% at short range to 10% at long range, which is the inverse of the crystal's electronic permittivity, and is half way between at 0.3 Å. Where a band edge is made of d levels whose shell isn't full, DD-RSH-CAM's gap can be far too wide: by 1 to 3 eV in the monoxides from MnO to NiO (Liu et al., 2020, J. Phys.: Condens. Matter 32, 015502). In our tests it is 0.7 eV too wide in TiO₂, whose shell is empty, and in LiCoO₂, whose cobalt has no moment, it is 6.5 eV where HSE06 gives 4.2.", "As the Fermi level rises through the gap, the defect's charge goes from +1 to 0. (+1/0) is shallow: no deeper state of its electron was found, and a hydrogen-like model with a calculated band mass of 1.7 free-electron masses binds it by under 0.01 eV. No negative state was found to be stable in the gap.", "Counting from the valence-band top, the study from r²SCAN's energies, in HSE06's gap of 2.0 eV, has (+1/0) shallow, under 0.01 eV from the conduction-band bottom by a hydrogen-like model.", "At a charge of +1, it has 4 Zr at 2.16 to 2.33 Å, where N had 4 Zr at 2.10 to 2.36 Å.", "In DD-RSH-CAM some of the charge is in a band at a charge of 0, so that state is left out.", "At a charge of −1 the extra electrons spread widely from each of the search's usual starting structures that settled in PBEsol, whose conduction band lies too low. So four distorted starting structures were relaxed again at a k-point where that band lies 0.35 eV higher. None gave a settled structure with those electrons localised in the gap. A DX centre isn't ruled out.", "These further numbers aren't settled. A state at a charge of 0 isn't counted, since some of the charge is in a band. If it is counted, then by DD-RSH-CAM's own states, at +1 and 0, (+1/0) lies 0.14 eV below the conduction-band bottom. The energy of so spread an electron depends on the cell. At its one k-point, the perfect crystal's lowest empty level lies 0.21 eV above the conduction-band bottom, and the electron gains up to 0.19 eV by exchange with itself."]}, "run_times": {"this_property": ["Our DFT code, r²SCAN DFPT permittivity and Born charges with their ground state (28 atoms, 84 k-points, further k-points of its own for the field's response): 59 s on 16 vCPUs (AMD EPYC).", "Our DFT code, RPA@r²SCAN dielectric matrix at one q-point with its ground state (28 atoms, 3 k-points, 1,451 empty bands, 150 eV screening cutoff): 42 s on 16 vCPUs (AMD EPYC).", "Our DFT code, DD-RSH-CAM single point (28 atoms, 48 k-points): 4.2 min on 16 vCPUs (AMD EPYC).", "Our DFT code, DD-RSH-CAM's screened stand-in single point with band energies (28 atoms, 48 k-points, bands at 1 k-point): 4.5 min on 16 vCPUs (AMD EPYC).", "Our DFT code, r²SCAN single point (28 atoms, 32 k-points): 14 s on 4 vCPUs (AMD EPYC).", "Our DFT code, HSE06 single point with band energies (28 atoms, 48 k-points, bands at 1 k-point): 4.0 min on 16 vCPUs (AMD EPYC).", "Our DFT code, r²SCAN single point with band energies (28 atoms, 81 k-points, bands at 4 k-points): 9 s on 16 vCPUs (AMD EPYC).", "Our DFT code, r²SCAN DFPT Γ-point phonons, permittivity and Born charges with their ground state (28 atoms, 84 k-points, further k-points of its own for the field's response): 3.0 min on 16 vCPUs (AMD EPYC).", "pydefect, finite-size charge corrections, 10 runs: 2 to 3 s each on 4 vCPUs (AMD EPYC), summing to 26 s.", "Its runs, timed or not, include those on the perfect crystal, and the semilocal search for the defect's structures."]}}